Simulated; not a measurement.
{"title": "Later ligand exchange, on amorphous SiO₂ with 4.1 OH per nm²: first SiF₄ binds at O–H and loses F as HF; and in this step the grafted group loses F as HF to another O–H", "sort": "later ligand exchange", "process": "Steps of this sort occur in a precursor's half-cycle of atomic layer deposition. These molecules and this surface are one of many combinations that were calculated for comparison, and need not be a working process.", "equation": "O–H* + O–SiF₃* → (O)₂SiF₂* + HF", "notation": "A star marks what is bound to the surface. The atoms before a grafted atom count the surface's hydrogens that its ligands have taken, and it may be bonded to more.", "surface": "amorphous SiO₂ with 4.1 OH per nm², carrying the product of O–H* + SiF₄ → O–SiF₃* + HF. Its Si atom is bonded to one O of the face's own", "molecules": ["SiF₄, silicon tetrafluoride", "HF, hydrogen fluoride"], "series": [{"series": "on amorphous SiO₂ with 4.1 OH per nm²: first MF₄ binds at O–H and loses F as HF; and in this step the grafted group loses F as HF to another O–H", "what_changes": "the central atom M", "here": "Si"}, {"series": "on amorphous SiO₂ with 4.1 OH per nm²: first SiL₄ binds at O–H and loses L as HL; and in this step the grafted group loses L as HL to another O–H", "what_changes": "the ligand L", "here": "F"}, {"series": "on amorphous SiO₂ with 4.1 OH per nm²: SiF₄ loses one F after another, the first as it arrives from the gas", "what_changes": "the number of ligands already lost", "here": 1}], "method": {"slab": "The slab was cut from a glass that the learned potential PET-MAD-S 1.6 quenched from the melt, and that r²SCAN+rVV10 relaxed to zero stress. Its lower part is held, and the cut bonds there are capped with H or OH. That potential chose which silanols to condense, and annealed the top, and r²SCAN+rVV10 then chose among several forms. This is one patch of 1.5 nm² of one glass, whose sites differ from each other and from other patches'. It has strained small rings, and hollows about 5 Å deep. The first exchange was kept to silanols with another Si's within 3.2 Å, so that a second is in reach. For this record DFT relaxed all but the 34 held atoms of the slab's 104 (Si₃₀H₁₁O₆₀F₃), in a periodic cell of 12.05 by 12.04 Å at 91° (1.45 nm²) that is 25 Å high.", "dft": "Plane-wave PAW DFT in our DFT code, with a cutoff of 570 eV (around which the plane waves fade out), the Γ point alone, Gaussian smearing of 0.01 eV and a dipole correction. Each gas is one molecule in a box, at the same cutoff. Structures were converged on r²SCAN+rVV10's own forces, to 0.03 eV/Å unless a doubt says otherwise, by our optimiser, in which a learned potential only chooses the next point. Each energy is then a single point with a search for lower electronic states, magnetic ones included. The values in HSE06-D3(BJ), rev-vdW-DF2, RPBE and ωB97M-V are such single points on r²SCAN+rVV10's structures, and not those methods' own minima or saddles. RPBE has no dispersion term, so can put a state that dispersion binds, as it does a large adsorbed molecule, far too high.", "search": "Paths were searched with the potential PET-MAD (PET-MAD-S 1.6, learned from r²SCAN without spin), with D3(BJ) added. From 18 choices of reacting atoms it relaxed 210 poses with the bonds half made, tried to climb from 32 of them to saddles, and drove the bonds from 20 other starts, and found 42 paths, repeats included. The choices were of these sorts: at an OH bonded to one Si, with that group's own hydrogen; at an OH bonded to one Si, whose proton is passed on by an OH bonded to one Si. A second learned potential made 181 further searches for saddles. 5 of the lowest paths were then tried in DFT. The record gives one that runs downhill from the gas if there is one, and otherwise the lowest, preferring those without side reactions. Each saddle has a negative curvature in DFT, and was followed down on both sides. A lower path, or another reaction altogether, may exist.", "clusters": "A value “on a cluster” is the slab's in ωB97M-V, plus the named method's less ωB97M-V's on H9F3O3Si3, which is cut from each structure around the reacting atoms, with H on its 7 cut bonds. A gas is its own cluster. Those runs are our DFT code's, all-electron and scalar-relativistic, with the functionals in x2c-TZVPPall with added diffuse functions, and with no counterpoise correction. CCSD(T) is on restricted Hartree–Fock orbitals, with a frozen core and frozen natural orbitals, in x2c-TZVPPall, and MP2 adds the step to x2c-QZVPPall with diffuse functions, without extrapolating. Whatever the cluster leaves out, such as most of a molecule's binding by dispersion, stays the hybrid's. As a test of the cut, the change from r²SCAN+rVV10 to ωB97M-V in the barrier differs by 0.01 eV between cluster and slab, or 1% of that value.", "zero_point_terms": "They are harmonic, from the vibrations of 11 atoms at and around the reacting bonds, with all the others held. Each is for r²SCAN+rVV10's own states, and needn't suit a method whose value is between others.", "warnings": "The optimiser's points go through the program's interface for dynamics, which can warn of a trajectory's energy whenever the search jumps to an unrelated structure. A real change of electronic state at a given structure shows against its single point, and is then listed as a doubt."}, "known_errors": ["This sort of step missed our check against measurements. Against 4 measured apparent activation energies, of silanes with silica's OH and of water with Al–CH₃, with zero-point terms added, r²SCAN+rVV10 was off by 0.27 eV on average (31% of their mean size), and too low in 2. On the same structures the error was 0.26 eV (30%) in HSE06-D3(BJ), 0.28 eV (33%) in rev-vdW-DF2, 0.48 eV (56%) in RPBE. Of 5 differences over 0.3 eV between those cases, r²SCAN+rVV10 had the right sign in 3, and was off by 0.45 eV (55%) on average. One reference was measured in supercritical CO₂, and one is our slope through two measured rates. No barrier of a metal precursor, or on a nitride, was checked. As a rough test of energies, one molecule's ligand exchanges in r²SCAN+rVV10 released this share of a whole cycle's measured heat, which includes the film's condensation: 72% for Al₂O₃.", "In 97 random steps of this kind, searched with one potential, a second search with twice the tries found a path more than 0.1 eV lower, or one with no barrier, in 16, where barriers averaged 0.9 eV. Three slower ones hadn't ended, and neither search can find a mechanism that wasn't among its routes.", "On our structures, mostly of non-metals, VASP's single points repeated 133 of r²SCAN+rVV10's barriers to 0.008 eV on average (1% of their mean size), and 159 reaction energies to 0.012 eV (1%). A finer k-mesh moved such values by under 0.01 eV on average (under 1%), and by 0.17 eV at most.", "Energies are electronic ones, extrapolated to no smearing, with no zero-point, thermal or entropy terms and no spin–orbit coupling. They hold for this slab and coverage, and the slab's size wasn't varied for this case."], "doubts": ["Some of these results are doubtful; see the notes after them."], "reacting_bonds": {"site_and_mechanism": "at an OH bonded to one Si, whose proton is passed on by an OH bonded to one Si", "bonds_to_form": ["H99–F102", "Si101–O96", "H97–O98"], "bonds_to_break": ["O98–H99", "Si101–F102", "O96–H97"]}, "outcome": "One saddle was found on the path.", "values": [{"quantity": "barrier", "definition": "The energy of the saddle less that of the surface before the step.", "eV": {"r²SCAN+rVV10": 0.89, "CCSD(T) on a cluster": 1.1, "HSE06-D3(BJ)": 0.97, "rev-vdW-DF2": 0.87, "RPBE": 1.21, "ωB97M-V": 1.02}, "agreement": "The slab's 4 methods with dispersion span 0.15 eV, or 17% of r²SCAN+rVV10's value.", "zero_point_term_to_add_eV": {"r²SCAN+rVV10": -0.05}}, {"quantity": "reverse barrier", "definition": "The energy of the saddle less that of the path's end.", "eV": {"r²SCAN+rVV10": 0.51, "CCSD(T) on a cluster": 0.72, "HSE06-D3(BJ)": 0.57, "rev-vdW-DF2": 0.46, "RPBE": 0.57, "ωB97M-V": 0.64}, "agreement": "The slab's 4 methods with dispersion span 0.18 eV, or 35% of r²SCAN+rVV10's value.", "zero_point_term_to_add_eV": {"r²SCAN+rVV10": -0.05}}, {"quantity": "reaction energy", "definition": "The energy of the products apart less that of the surface before the step. It's negative where the step releases energy. The surface after was relaxed from this path's end, and may not be in its lowest form.", "eV": {"r²SCAN+rVV10": 0.81, "CCSD(T) on a cluster": 0.72, "HSE06-D3(BJ)": 0.74, "rev-vdW-DF2": 0.74, "RPBE": 0.65, "ωB97M-V": 0.75}, "agreement": "The slab's 4 methods with dispersion agree on the sign, and span 0.07 eV, or 9% of r²SCAN+rVV10's value. RPBE, without dispersion, has the same sign as r²SCAN+rVV10.", "zero_point_term_to_add_eV": {"r²SCAN+rVV10": -0.09}}, {"quantity": "reaction energy before anything leaves", "definition": "The energy of the path's end less that of the surface before the step.", "eV": {"r²SCAN+rVV10": 0.38, "CCSD(T) on a cluster": 0.38, "HSE06-D3(BJ)": 0.4, "rev-vdW-DF2": 0.41, "RPBE": 0.64, "ωB97M-V": 0.39}, "agreement": "The slab's 4 methods with dispersion agree on the sign, and span 0.03 eV, or 8% of r²SCAN+rVV10's value. RPBE, without dispersion, has the same sign as r²SCAN+rVV10.", "zero_point_term_to_add_eV": {"r²SCAN+rVV10": 0.0}}, {"quantity": "desorption energy of what leaves", "definition": "The energy of the products apart less that of the path's end. It includes the surface's relaxation afterwards, and no barrier to it was searched for.", "eV": {"r²SCAN+rVV10": 0.43, "CCSD(T) on a cluster": 0.34, "HSE06-D3(BJ)": 0.34, "rev-vdW-DF2": 0.33, "RPBE": 0.01, "ωB97M-V": 0.36}, "agreement": "The slab's 4 methods with dispersion agree on the sign, and span 0.10 eV, or 23% of r²SCAN+rVV10's value.", "zero_point_term_to_add_eV": {"r²SCAN+rVV10": -0.09}}], "rate_constants": {"about": "log₁₀ of rates in s⁻¹ over one saddle at one site, by harmonic transition-state theory. Each takes its method's energies, and r²SCAN+rVV10's quantum vibrations of the atoms that the zero-point terms cover, with those under 50 cm⁻¹ raised to that. The spread is that of the methods with dispersion. It isn't the whole error, since tunnelling, other paths, anharmonic motion and the other atoms' entropy are left out. None is given where a barrier is too low for the theory, or from a molecule that the method binds by under 3kT. They haven't been checked against measurements, and aren't rates of growth or etching.", "tables": [{"of": "From the surface before the step over the saddle.", "rates": [{"celsius": 100, "log10_per_second": {"r²SCAN+rVV10": 0.0, "CCSD(T) on a cluster": -2.8, "HSE06-D3(BJ)": -1.0, "rev-vdW-DF2": 0.3, "RPBE": -4.3, "ωB97M-V": -1.8}, "spread_in_decades": 3.1}, {"celsius": 200, "log10_per_second": {"r²SCAN+rVV10": 2.3, "CCSD(T) on a cluster": 0.0, "HSE06-D3(BJ)": 1.5, "rev-vdW-DF2": 2.5, "RPBE": -1.1, "ωB97M-V": 0.9}, "spread_in_decades": 2.5}, {"celsius": 300, "log10_per_second": {"r²SCAN+rVV10": 3.8, "CCSD(T) on a cluster": 1.9, "HSE06-D3(BJ)": 3.1, "rev-vdW-DF2": 3.9, "RPBE": 0.9, "ωB97M-V": 2.6}, "spread_in_decades": 2.0}, {"celsius": 400, "log10_per_second": {"r²SCAN+rVV10": 4.8, "CCSD(T) on a cluster": 3.2, "HSE06-D3(BJ)": 4.2, "rev-vdW-DF2": 4.9, "RPBE": 2.4, "ωB97M-V": 3.8}, "spread_in_decades": 1.7}]}, {"of": "Backwards from the path's end over the saddle. The molecule can desorb instead, so this doesn't rank gases by how readily they react.", "rates": [{"celsius": 100, "log10_per_second": {"r²SCAN+rVV10": 5.5, "CCSD(T) on a cluster": 2.6, "HSE06-D3(BJ)": 4.7, "rev-vdW-DF2": 6.2, "RPBE": null, "ωB97M-V": 3.8}, "spread_in_decades": 3.6}, {"celsius": 200, "log10_per_second": {"r²SCAN+rVV10": 6.7, "CCSD(T) on a cluster": 4.4, "HSE06-D3(BJ)": 6.1, "rev-vdW-DF2": 7.2, "RPBE": null, "ωB97M-V": 5.3}, "spread_in_decades": 2.8}, {"celsius": 300, "log10_per_second": {"r²SCAN+rVV10": 7.5, "CCSD(T) on a cluster": 5.6, "HSE06-D3(BJ)": 7.0, "rev-vdW-DF2": 7.9, "RPBE": null, "ωB97M-V": 6.4}, "spread_in_decades": 2.3}, {"celsius": 400, "log10_per_second": {"r²SCAN+rVV10": 8.0, "CCSD(T) on a cluster": 6.4, "HSE06-D3(BJ)": 7.6, "rev-vdW-DF2": 8.4, "RPBE": null, "ωB97M-V": 7.1}, "spread_in_decades": 2.0}]}]}, "notes": ["Where two minima follow each other on the path, the saddle between them wasn't located. They can differ in conformation or in bonding.", "A separate search over sites and conformers found no product of this equation alone that lies more than 0.05 eV below this path's."], "states": {"about": "All of these are r²SCAN+rVV10's, unless a key names another method. An atom's number is its place in the cell, and a bonded neighbour is any atom within about 1.3 times the sum of the covalent radii, which at a saddle can be a mere contact. Energies count from the surface before the step, with any arriving gas far away. An imaginary wavenumber is from DFT's curvature along a direction that the optimiser's model gave, so its size is a lower limit. Stiff vibrations are the harmonic ones above 1300 cm⁻¹, of the atoms around the reacting bonds alone. A slab's gap and edges are those of the whole thin slab at its k-points, surface states and underside included, so they aren't the material's own. Where a molecule has no bound empty level, its LUMO is a state of its box. The dipole is the whole cell's, and is positive where its positive end is on top.", "in_order": [{"state": "the surface before the step", "is": "a minimum", "energy_eV": 0.0, "lengths_Å": {"H99–F102": 4.12, "Si101–O96": 2.9, "H97–O98": 1.69, "O98–H99": 0.96, "Si101–F102": 1.56, "O96–H97": 0.97}, "stiff_vibrations_per_cm": [3536, 3877], "bonded_neighbours_Å": {"O96": "H97 0.97, Si72 1.60", "H97": "O96 0.97", "O98": "H99 0.96, Si74 1.63", "H99": "O98 0.96", "Si101": "F102 1.56, F104 1.57, F103 1.58, O100 1.59", "F102": "Si101 1.56"}, "bader_charges_e": {"O96": -1.5, "H97": 0.66, "O98": -1.43, "H99": 0.62, "Si101": 3.39, "F102": -0.86}, "gap_eV": {"r²SCAN+rVV10": 6.24, "HSE06-D3(BJ)": 7.39}, "band_edges_from_the_vacuum_eV": {"r²SCAN+rVV10": {"highest_filled": -8.14, "lowest_empty": -1.9}, "HSE06-D3(BJ)": {"highest_filled": -9.1, "lowest_empty": -1.71}}, "dipole_e_Å": -0.49}, {"state": "the path's start", "is": "a minimum", "energy_eV": 0.0, "lengths_Å": {"H99–F102": 3.12, "Si101–O96": 2.89, "H97–O98": 1.7, "O98–H99": 0.96, "Si101–F102": 1.58, "O96–H97": 0.97}}, {"state": "intermediate 1", "is": "a minimum", "energy_eV": 0.73, "lengths_Å": {"H99–F102": 1.9, "Si101–O96": 1.89, "H97–O98": 1.57, "O98–H99": 0.97, "Si101–F102": 1.65, "O96–H97": 1.01}}, {"state": "the saddle", "is": "a saddle", "energy_eV": 0.89, "lengths_Å": {"H99–F102": 1.45, "Si101–O96": 1.74, "H97–O98": 1.08, "O98–H99": 1.03, "Si101–F102": 1.74, "O96–H97": 1.39}, "angles_deg": {"O98–H99–F102": 143, "Si101–F102–H99": 111, "F102–Si101–O96": 87, "H97–O96–Si101": 107, "H99–O98–H97": 93, "O96–H97–O98": 157}, "imaginary_wavenumber_per_cm": 174, "stiff_vibrations_per_cm": [1590, 1982, 2768], "bonded_neighbours_Å": {"O96": "Si72 1.65, Si101 1.74", "H97": "O98 1.08", "O98": "H99 1.03, H97 1.08, Si74 1.68", "H99": "O98 1.03", "Si101": "F104 1.59, F103 1.62, F102 1.74, O100 1.69, O96 1.74", "F102": "Si101 1.74"}, "bader_charges_e": {"O96": -1.62, "H97": 0.67, "O98": -1.43, "H99": 0.7, "Si101": 3.39, "F102": -0.83}, "gap_eV": {"r²SCAN+rVV10": 6.14, "HSE06-D3(BJ)": 7.29}, "dipole_e_Å": -0.98}, {"state": "the path's end", "is": "a minimum", "energy_eV": 0.38, "lengths_Å": {"H99–F102": 0.94, "Si101–O96": 1.62, "H97–O98": 0.97, "O98–H99": 1.74, "Si101–F102": 3.54, "O96–H97": 2.02}, "stiff_vibrations_per_cm": [3591, 3741], "bonded_neighbours_Å": {"O96": "Si101 1.62, Si72 1.64", "H97": "O98 0.97", "O98": "H97 0.97, Si74 1.63", "H99": "F102 0.94", "Si101": "F104 1.56, F103 1.57, O100 1.60, O96 1.62", "F102": "H99 0.94"}, "bader_charges_e": {"O96": -1.67, "H97": 0.64, "O98": -1.45, "H99": 0.74, "Si101": 3.37, "F102": -0.76}, "gap_eV": {"r²SCAN+rVV10": 6.36, "HSE06-D3(BJ)": 7.51}, "dipole_e_Å": -0.87}, {"state": "the surface after the step", "is": "a minimum", "lengths_Å": {"Si101–O96": 1.62, "H97–O98": 0.96, "O96–H97": 2.02}, "stiff_vibrations_per_cm": [3813], "bonded_neighbours_Å": {"O96": "Si101 1.62, Si72 1.64", "H97": "O98 0.96", "O98": "H97 0.96, Si74 1.61", "Si101": "F104 1.56, F103 1.57, O100 1.61, O96 1.62"}, "bader_charges_e": {"O96": -1.67, "H97": 0.63, "O98": -1.45, "Si101": 3.37}, "gap_eV": {"r²SCAN+rVV10": 6.39, "HSE06-D3(BJ)": 7.51}, "band_edges_from_the_vacuum_eV": {"r²SCAN+rVV10": {"highest_filled": -8.55, "lowest_empty": -2.16}, "HSE06-D3(BJ)": {"highest_filled": -9.47, "lowest_empty": -1.96}}, "dipole_e_Å": -0.7}, {"state": "the leaving gas", "is": "a molecule of HF", "lengths_Å": {"H99–F102": 0.92}, "stiff_vibrations_per_cm": [4090], "bonded_neighbours_Å": {"H99": "F102 0.92", "F102": "H99 0.92"}, "bader_charges_e": {"H99": 0.72, "F102": -0.72}, "homo_lumo_gap_eV": {"r²SCAN+rVV10": 9.74, "HSE06-D3(BJ)": 10.74}}]}, "structures": {"about": "Positions in Å of the reacting groups and the atoms that hold them, with the vacuum along +z. The slab is periodic in its plane, so two bonded atoms may be printed a cell apart. The minima and saddles are r²SCAN+rVV10's.", "the path's start": "Si72 8.25 6.36 14.72; Si74 7.39 1.81 14.83; O96 8.52 5.02 15.55; H97 7.86 4.35 15.79; O98 7.21 2.81 16.10; H99 7.24 2.44 16.99; O100 11.37 5.35 15.83; Si101 10.90 4.59 17.14; F102 10.27 3.18 16.81; F103 12.17 4.25 18.01; F104 9.92 5.40 18.05", "the saddle": "Si72 8.29 6.44 14.71; Si74 7.42 1.85 14.76; O96 8.55 5.06 15.58; H97 7.65 3.99 15.63; O98 7.27 3.03 15.95; H99 7.76 3.06 16.85; O100 11.05 5.37 15.77; Si101 9.83 4.68 16.71; F102 8.64 3.86 17.67; F103 10.48 3.21 16.49; F104 10.06 5.66 17.94", "the path's end": "Si72 8.25 6.51 14.69; Si74 7.42 1.78 14.83; O96 8.51 5.16 15.58; H97 7.33 3.62 16.10; O98 7.43 2.66 16.19; H99 8.53 1.96 17.34; O100 11.11 5.57 15.92; Si101 9.87 4.63 16.30; F102 9.22 1.49 17.79; F103 10.19 3.19 15.78; F104 9.65 4.55 17.84"}, "notes_on_the_results": {"doubts": ["Intermediate 1 lies 0.73 eV above the path's start. No path up to it was converged, so a higher saddle may lie there."]}, "run_times": ["search for the lowest product with the learned potential PET-MAD and D3(BJ), 2 runs (104 to 106 atoms): 591 to 727 s each on 16 vCPUs (AMD EPYC).", "first guesses at the step's saddles with the learned potential PET-MAD and D3(BJ), 2 runs (104 to 106 atoms): 452 to 503 s each on 16 vCPUs (AMD EPYC).", "relaxations with a learned potential, and not DFT, 2 runs (102 to 104 atoms): 22 to 63 s each on one shared H100.", "checks of the proposed structures with the learned potential PET-MAD and D3(BJ), 3 runs (104 to 106 atoms): 43 to 176 s each on 8 vCPUs (AMD EPYC, Intel Xeon).", "r²SCAN+rVV10 relaxation in our DFT code, with the learned potential PET-MAD choosing the steps, 10 runs (101 to 104 atoms): 34 to 105 s each on 16 vCPUs (AMD EPYC, Intel Xeon).", "r²SCAN+rVV10 single point in our DFT code, with a search for lower electronic states, 14 runs (101 to 104 atoms): 45 to 177 s each on 16 vCPUs (AMD EPYC, Intel Xeon, Intel Xeon 6975P-C).", "r²SCAN+rVV10 relaxation of a molecule in our DFT code, with the learned potential PET-MAD choosing the steps, 2 runs (2 to 5 atoms): 26 to 48 s each on 8 vCPUs (Intel Xeon).", "r²SCAN+rVV10 single point of a molecule in our DFT code, with a search for lower electronic states, 2 runs (2 to 5 atoms): 19 to 42 s each on 8 vCPUs (AMD EPYC, Intel Xeon).", "search for the step's paths with the learned potential PET-MAD and D3(BJ) (104 atoms): 2,786 s on 16 vCPUs (Intel Xeon).", "searches for saddles and their ends with a learned potential, and not DFT, 3 runs (104 atoms): 41 to 271 s each on one shared H100.", "turning groups about their bonds, with no energies: 2 s on 4 vCPUs (Intel Xeon).", "r²SCAN+rVV10 search for saddles and their ends in our DFT code, with the learned potential PET-MAD choosing the steps (104 atoms): 806 s on 16 vCPUs (AMD EPYC).", "rev-vdW-DF2 single point of a molecule in our DFT code, with a search for lower electronic states (2 atoms): 19 s on 8 vCPUs (AMD EPYC).", "RPBE single point of a molecule in our DFT code, with a search for lower electronic states (2 atoms): 11 s on 8 vCPUs (AMD EPYC).", "HSE06-D3(BJ) single point of a molecule in our DFT code, with a search for lower electronic states (2 atoms): 12 s on 8 vCPUs (AMD EPYC 9755).", "ωB97M-V single point of a molecule in our DFT code, with a search for lower electronic states (2 atoms): 48 s on 8 vCPUs (AMD EPYC 9755).", "rev-vdW-DF2 single point in our DFT code, with a search for lower electronic states (104 atoms): 37 s on 16 vCPUs (AMD EPYC).", "RPBE single point in our DFT code, with a search for lower electronic states (104 atoms): 50 s on 16 vCPUs (Intel Xeon).", "HSE06-D3(BJ) single point in our DFT code, with a search for lower electronic states (104 atoms): 13 s on one H100.", "ωB97M-V single point in our DFT code, with a search for lower electronic states (104 atoms): 23 s on one H100.", "rev-vdW-DF2 single points on 3 structures in our DFT code, with a search for lower electronic states (104 atoms): 126 s on 16 vCPUs (Intel Xeon).", "RPBE single points on 3 structures in our DFT code, with a search for lower electronic states (104 atoms): 68 s on 16 vCPUs (AMD EPYC).", "HSE06-D3(BJ) single points on 3 structures in our DFT code, with a search for lower electronic states (104 atoms): 50 s on one H100.", "ωB97M-V single points on 3 structures in our DFT code, with a search for lower electronic states (104 atoms): 99 s on one H100.", "r²SCAN+rVV10 force constants by finite differences in our DFT code, 4 runs (102 to 104 atoms): 430 to 962 s each on 16 vCPUs (AMD EPYC, Intel Xeon).", "r²SCAN+rVV10 force constants by finite differences in our DFT code (2 atoms): 43 s on 8 vCPUs (AMD EPYC).", "single points of a molecule or a capped cluster in HSE06-D3(BJ), ωB97M-V, r²SCAN+rVV10, in a triple-zeta basis, in our DFT code, 5 runs (2 to 18 atoms): 3 to 25 s each on 8 vCPUs (AMD EPYC, AMD EPYC 9755, Intel Xeon).", "CCSD(T) of a molecule or a capped cluster in a triple-zeta basis, with MP2 in a quadruple-zeta one, in our DFT code, 4 runs (16 to 18 atoms): 54 to 203 s each on 16 vCPUs (AMD EPYC, AMD EPYC 9755, Intel Xeon).", "CCSD(T) of a molecule or a capped cluster in a triple-zeta basis, with MP2 in a quadruple-zeta one, in our DFT code (2 atoms): 4 s on 8 vCPUs (AMD EPYC 9755)."]}